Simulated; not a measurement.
{"formula": "Ba3SrSb2O9", "space_group": "P-1", "property": "Seebeck coefficient against doping and temperature", "of": {"carriers": "electrons"}, "method": {"name": "Boltzmann equation at a constant relaxation time, on HSE06's bands with spin–orbit coupling, as our own script fitted them to its levels and r²SCAN's", "program": "The DFT code and BoltzTraP2 26.3.1", "known_error": "In our only tests with gaps over 1 eV in r²SCAN, on three oxides and TiCoSb, whose gaps reach 2.2 eV, it fell short of all 14 measured coefficients, typically by a third. Our checks add no k-points between the lines that a note describes, so a value can occasionally be off by several times what they show, above all where many bands cross near an edge, as in a supercell."}, "notes": ["Each mass is that of one parabolic band with as many electrons and the same conductivity or Seebeck coefficient.", "The values without an axis are for grains of all orientations side by side. In so low a symmetry the axes are the conductivity's principal ones, which are found anew at each doping and temperature.", "While one sign of carrier conducts, the coefficient depends on how the relaxation time changes with energy, and not on its length. The second set of values has scattering in proportion to the density of states, which in doped crystals missed measurements by more, nearly always falling short, and sometimes had the wrong sign.", "The highest power factor is sought among the dopings of 10¹⁷ to 10²¹ per cm³ that give the coefficient the carriers' own sign, and leave the Fermi level within 0.5 eV of the gap.", "Doping only moves the Fermi level in the static crystal's bands, which is crude at 10²¹ per cm³. Phonon drag and polarons are left out, and whether the crystal can be so doped or so heated isn't calculated.", "The remaining notes are on the crystal's structure and ground state.", "The gap in r²SCAN is typically 20 to 30% too narrow, by our tests."], "caution": "Some of these results are doubtful; see the notes after them.", "structure": {"cell": {"a": 6.114, "b": 6.118, "c": 15.173, "alpha": 90.17, "beta": 91.99, "gamma": 119.79}, "sites": [["Ba", "2i", 0.0115, 1.005, 0.2498], ["Ba", "2i", 0.3087, 0.6465, 0.9067], ["Ba", "2i", 0.3567, 0.6781, 0.5976], ["Sr", "1a", 0, 0, 0], ["Sr", "1b", 0, 0, 0.5], ["Sb", "2i", 0.3087, 0.6493, 0.344], ["Sb", "2i", 0.3591, 0.6874, 0.1562], ["O", "2i", 0.0542, 0.5641, 0.2346], ["O", "2i", 0.0815, 0.327, 0.3939], ["O", "2i", 0.1761, 0.8421, 0.3981], ["O", "2i", 0.1774, 0.3999, 0.0767], ["O", "2i", 0.2756, 0.908, 0.0906], ["O", "2i", 0.3131, 0.1996, 0.891], ["O", "2i", 0.4151, 0.2602, 0.5713], ["O", "2i", 0.4378, 0.486, 0.2544], ["O", "2i", 0.5151, 0.9468, 0.2612]], "relaxed_in": "r²SCAN", "starting_structure": "a measured one from the Crystallography Open Database"}, "values": {"net_doping_per_cm3": [1e+18, 1e+19, 1e+20, 1e+21], "seebeck_coefficient_microvolt_per_K": {"300 K": [-379, -191, -57, null], "600 K": [-470, -275, -108, null], "900 K": [-523, -327, -147, null]}, "seebeck_coefficient_with_scattering_by_density_of_states_microvolt_per_K": {"300 K": [-334, -150, -33, null], "600 K": [-420, -227, -69, null], "900 K": [-470, -275, -100, null]}, "seebeck_coefficient_by_axis_microvolt_per_K": {"best conducting": {"300 K": [-379, -191, -58, null], "600 K": [-470, -275, -108, null], "900 K": [-523, -326, -146, null]}, "second": {"300 K": [-379, -191, -57, null], "600 K": [-470, -275, -108, null], "900 K": [-523, -327, -148, null]}, "third": {"300 K": [-379, -191, -57, null], "600 K": [-469, -274, -107, null], "900 K": [-523, -326, -147, null]}}, "conductivity_over_relaxation_time_1e18_per_ohm_m_s": {"300 K": [0.067, 0.67, 6.2, null], "600 K": [0.064, 0.64, 6.0, null], "900 K": [0.061, 0.61, 5.8, null]}, "conductivity_over_relaxation_time_by_axis_1e18_per_ohm_m_s": {"best conducting": {"300 K": [0.076, 0.75, 7.0, null], "600 K": [0.073, 0.72, 6.8, null], "900 K": [0.069, 0.69, 6.5, null]}, "second": {"300 K": [0.063, 0.63, 5.8, null], "600 K": [0.061, 0.6, 5.7, null], "900 K": [0.058, 0.58, 5.5, null]}, "third": {"300 K": [0.062, 0.62, 5.7, null], "600 K": [0.06, 0.59, 5.5, null], "900 K": [0.057, 0.56, 5.3, null]}}, "fermi_level_above_the_conduction_band_bottom_eV": {"300 K": [-0.05, 0.02, 0.18, null], "600 K": [-0.15, -0.03, 0.17, null], "900 K": [-0.28, -0.09, 0.14, null]}, "conductivity_mass_in_electron_masses": {"300 K": [0.42, 0.42, 0.46, null], "600 K": [0.44, 0.44, 0.47, null], "900 K": [0.46, 0.46, 0.49, null]}, "seebeck_mass_in_electron_masses": {"300 K": [0.41, 0.41, 0.42, null], "600 K": [0.42, 0.42, 0.42, null], "900 K": [0.42, 0.42, 0.42, null]}, "highest_power_factor_over_relaxation_time_1e10_W_per_m_K2_s": {"300 K": 2.6, "600 K": 7.2, "900 K": 12}, "doping_at_that_power_factor_per_cm3": {"300 K": 2e+19, "600 K": 6e+19, "900 K": 1e+20}, "seebeck_coefficient_at_that_power_factor_microvolt_per_K": {"300 K": -134, "600 K": -138, "900 K": -144}, "gap_of_these_bands_eV": 5.13}, "ground_state": {"method": "r²SCAN", "program": "dft", "energy_above_hull_meV_per_atom": 0, "magnetic_order": "none"}, "notes_on_the_results": {"notes": ["The bands are r²SCAN's, corrected by a fit to HSE06's own levels at 35 k-points. Near the edges the fit misses a point that is left out of it by about 3 meV, on average.", "The bands have a gap of 5.13 eV, against a gap of 4.15 eV in r²SCAN with spin–orbit coupling.", "The sums count the calculated bands' states within 1.2 eV of the band edges, with BoltzTraP2's limit on the Fermi function's argument (fd._FD_XMAX) set to 60. For the second set, our script finds the mean squared velocity at each energy in bins of 0.005 meV, on up to eight randomly shifted k-meshes.", "BoltzTraP2 interpolated the bands from 868 k-points that symmetry leaves distinct, and misses further points near the edges by about 2 meV. The crystal's lattice planes lie up to 15.2 Å apart, so each k-point near a band edge was put on a line of 16 across the zone, at right angles to those planes. As a check, the sums were repeated with lines of half as many, and with a Fourier series that is smoother from one line to the next, each time with other random shifts. That changes the given tables of Seebeck coefficients and conductivities by 2% or less, with a coefficient's size taken as at least 86 μV/K and at most 500.", "A null Seebeck coefficient at one doping is where the Fermi level would lie over 0.5 eV beyond the gap, which wasn't calculated."]}, "run_times": {"this_property": ["r²SCAN+SOC single point with band energies, 7 runs (30 atoms, 24 k-points): from 26 s (bands at 5 k-points) to 78 s (bands at 50 k-points) on 16 vCPUs (AMD EPYC), summing to 6.5 min.", "Gaussian-process model of a hybrid's correction to the bands, 3 runs: 1 to 2 s each on 4 vCPUs (AMD EPYC), summing to 5 s.", "HSE06+SOC single point with band energies, 5 runs (30 atoms, 9 k-points, bands at 6 k-points, light settings): 88 s to 1.9 min each on 32 vCPUs (AMD EPYC), summing to 8.4 min.", "r²SCAN+SOC single point with band energies, 11 runs (30 atoms, 24 k-points): from 2.4 min to 5.4 min (both of those: bands at 63 k-points) on 16 vCPUs (Intel Xeon), summing to 43 min.", "BoltzTraP2, band interpolation and Boltzmann transport, 3 runs (30 atoms, 30 bands): from 35 s (436 irreducible k-points) to 90 s (868 irreducible k-points) on 4 vCPUs (AMD EPYC), summing to 3.4 min.", "Together these used 18 vCPU-hours."]}}